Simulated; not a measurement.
{"property": "migration barrier of a dopant or an impurity", "host": "YOF", "host_structure": "rhombohedral", "guest": "S", "defect": "interstitial S", "charge": -2, "unpaired_electrons": 0, "choice_of_charge": "A rough first look in r²SCAN tried the charges +2, 0 and −2. This one was taken as the lowest of those over part of the gap. It needn't be the stable one at a given Fermi level.", "definition": "The highest point of the lowest path that was found on which the guest can travel without end in at least one direction, counted from the defect's lowest form (a form is a relaxed local minimum), at a fixed charge and spin. As for diffusion in equilibrium, the path needn't pass through that form, though a guest that starts there has to get out of it first. The guest may take a host atom's site while that atom stays beside it (within 3.3 Å for the lowest form, unless the path has a lower one, and about 4.7 Å on the way, or 0.3 Å more in the larger cell). It leaves out the energy to form the defect, and any trapping at others.", "method": "Plane-wave PAW DFT in our DFT code, on the host's r²SCAN lattice, with the supercell fixed and all atoms free. Forms were relaxed from many starts and joined by climbing-image elastic bands, in r²SCAN at 420 eV, in 96 sites with one mean-value k-point. The search then went on from its low forms and hops in 288 sites with the Γ point. In all it took 96 relaxations and 68 bands in r²SCAN. r²SCAN's barrier is from single points on the deciding structures, at 520 eV with one mean-value k-point. HSE06's adds to each of those the change from r²SCAN to HSE06 in the 96-site cell, where both relaxed the forms and the bands. HSE06 had no search of its own. The barrier has no spin polarisation. Single points at 420 eV, with the searches' k-points, then tested the lowest form and the highest saddle against r²SCAN's triplet and, if that lay under 2.5 eV above, against a start with opposite spins. Warnings about magnetism can come from those. A charged cell has a uniform background, and no correction, which would nearly cancel in a barrier. There is no zero-point, thermal, spin–orbit or added dispersion term.", "known_errors": "Against measured barriers of interstitials, r²SCAN missed 13 in covalent semiconductors, mostly silicon, by 0.11 eV on average (at worst 0.75 too low); 5 of H, Li and He in TiO₂, SnO₂ and In₂O₃ by 0.42 eV on average (at worst 1.15 too low); and 10 loosely measured ones, most in nitrides, by 0.43 eV on average (at worst 1.15 too low). HSE06 did about as well. None was of a halogen or in HfO₂, ZrO₂ or Al₂O₃, and a measured barrier can include trapping or be along a harder direction. The search can miss a lower form or path. A second one, with other random starts and twice the effort, moved 3 of 97 barriers by over 0.1 eV. VASP, on the same structures, came within 0.02 eV of 18 r²SCAN barriers of closed-shell defects in hosts with a gap, on average, and 0.11 at worst.", "doubts": ["Some of these results are doubtful; see the notes after them."], "migration_barrier_eV": {"r2SCAN": 0.76, "HSE06": 0.92}, "r2SCAN_barrier_is_for_travel": "within the (0 0 1) plane", "directions": {"about": "These are r²SCAN's as relaxed, and those by extent count from form A. Directions and planes are in the conventional cell, and stand for their equivalents, which together may span more dimensions than one path does. All but the lowest had a lighter search, and so are upper bounds.", "r2SCAN_barriers_by_extent_of_travel_eV": {"within the (0 0 1) plane": 0.76, "in all three dimensions": 2.5}}, "path": {"about": "Structures and energies here are r²SCAN's as relaxed, before the final single points, and energies count from form A. A letter stands for all of a form's copies by symmetry, and a hop may be taken either way. Up to five of the lowest forms are listed, with those on the path. Other atoms than those named may lie well off their sites.", "forms": {"A": {"r2SCAN_energy_eV": 0.0, "is": "S on a site of F, with a displaced F atom 2.9 Å from it. Nearest to the guest are 4 Y at 2.48 to 2.57 Å, 4 F at 2.77 to 2.85 Å and 3 O at 3.00 Å."}, "B": {"r2SCAN_energy_eV": 0.59, "is": "S 0.3 Å from a site of O, with a displaced F atom 2.8 Å from it, and a host atom on another element's site. Nearest to the guest are 4 Y at 2.43 to 2.60 Å, 3 F at 2.77 to 2.80 Å and 2 O at 2.92 Å."}, "C": {"r2SCAN_energy_eV": 0.92, "is": "S on a site of F, with a displaced F atom 2.8 Å from it. Nearest to the guest are 4 Y at 2.49 to 2.60 Å, 4 F at 2.77 to 2.84 Å and 3 O at 2.89 to 3.06 Å."}, "D": {"r2SCAN_energy_eV": 1.29, "is": "S between the sites, with a displaced F atom 3.2 Å from it. Nearest to the guest are 3 Y at 2.50 to 2.69 Å, 1 O at 2.88 Å and 4 F at 3.02 to 3.05 Å."}, "E": {"r2SCAN_energy_eV": 1.32, "is": "S 0.6 Å from a site of O, with a displaced O atom 2.8 Å from it. Nearest to the guest are 4 Y at 2.44 to 2.70 Å, 3 F at 2.76 to 2.89 Å, 1 O at 2.81 Å and 1 O at 3.03 Å."}}, "hops": [{"hop": 1, "between": ["A", "A"], "largest_moves": "F by 2.5 Å, F by 2.5 Å and S by 2.4 Å", "r2SCAN_energies_along_it_eV": [0.0, 0.11, 0.44, 0.55, 0.63, 0.76, 0.63, 0.55, 0.44, 0.11, 0.0], "is_the_highest": true}], "a_sequence_of_hops_that_repeats": [1], "at_the_highest_saddle": "Nearest to the guest are 2 Y at 2.44 Å and 4 F at 3.04 Å."}, "r2SCAN_as_relaxed_by_sites_in_the_supercell_eV": {"96": 0.75, "288": 0.76, "96, for the larger cell's form and saddle": 0.75}, "structures": {"about": "The cells are the host's r²SCAN ones. The atoms are those within 4.5 Å of the guest, in Å from it, as r²SCAN relaxed them. The saddle needn't lie beside the lowest form.", "space_group": "R-3m (166)", "conventional_cell_ang": [[3.796, 0.0, 0.0], [-1.898, 3.288, 0.0], [0.0, 0.0, 18.905]], "supercell_ang": [[15.185, 0.0, 0.0], [7.593, 13.151, 0.0], [0.0, 0.0, 18.905]], "lowest_form": ["S 0.00 0.00 0.00", "Y 0.00 0.00 2.48", "Y 1.89 1.09 -1.37", "Y 0.00 -2.18 -1.37", "Y -1.89 1.09 -1.37", "F -2.06 1.19 1.42", "F 2.06 1.19 1.41", "F 0.00 -2.38 1.41", "F 0.00 0.00 -2.85", "O 2.03 -1.17 -1.88", "O 0.00 2.34 -1.88", "O -2.03 -1.17 -1.88", "O 1.91 -1.10 2.91", "O 0.00 2.21 2.91", "O -1.91 -1.10 2.91", "F -1.90 3.27 -0.17", "F -3.78 0.01 -0.17", "F 1.88 -3.28 -0.17", "F -1.88 -3.28 -0.17", "F 3.79 0.01 -0.18", "F 1.90 3.27 -0.18", "O 0.00 -2.34 -3.62", "O 2.03 1.17 -3.62", "O -2.02 1.17 -3.62", "Y 3.78 0.02 2.28", "Y -1.91 3.27 2.28", "Y 1.88 -3.29 2.28", "Y 1.91 3.27 2.28", "Y -3.79 0.02 2.28", "Y -1.88 -3.29 2.28"], "highest_saddle": ["S 0.00 0.00 0.00", "Y 0.00 1.26 2.09", "Y 0.00 -1.26 -2.09", "F -1.86 2.30 0.71", "F 1.86 2.30 0.71", "F 1.86 -2.30 -0.71", "F -1.86 -2.30 -0.71", "O -2.04 0.16 2.40", "O 2.04 0.16 2.40", "O 2.04 -0.16 -2.41", "O -2.04 -0.16 -2.41", "F 0.00 1.02 -3.01", "F 0.00 -1.02 3.01", "Y 1.85 2.02 -1.76", "Y -1.85 2.02 -1.76", "Y -1.85 -2.02 1.76", "Y 1.85 -2.02 1.76", "O 0.00 3.30 -2.15", "O 0.00 -3.30 2.15", "F 3.77 1.08 -0.67", "F 3.77 -1.08 0.67", "F -3.77 1.08 -0.67", "F -3.77 -1.08 0.67", "O 0.00 3.43 2.42", "O 0.00 -3.43 -2.42", "Y 3.82 1.16 1.75", "Y 3.82 -1.16 -1.75", "Y -3.82 1.16 1.75", "Y -3.82 -1.16 -1.75", "O 0.00 1.25 4.29", "O 0.00 -1.25 -4.29"]}, "notes_on_the_results": {"doubts": ["In r²SCAN a form with the displaced host atom further from the guest, or the host further rearranged, lies up to 0.2 eV below the lowest compact form. It isn't the zero here, so the barrier may be too low by that much, or the defect may break up before it travels."]}, "warnings_in_any_run_including_those_set_aside": {"cutoff_below_recommended": "The cutoff of 420 eV is below the recommended 500 eV.", "changed_orbitals": "An atom's p, d or f electrons moved to other orbitals or atoms between two SCF runs.", "neb_end_point": "The first end point is at least 0.697 eV higher than another geometry on the same side of the energy maximum, so the barrier from this end point is underestimated."}, "run_times": ["a first look at one charge, with several r²SCAN relaxations side by side, in our DFT code (97 atoms): 668 s on 16 vCPUs (AMD EPYC).", "a stretch of the search, which is many r²SCAN relaxations and elastic bands, in our DFT code, 3 runs (97 to 289 atoms): 3,348 to 6,686 s each on 16 vCPUs (AMD EPYC).", "r²SCAN single point, in our DFT code, 2 runs (97 atoms): 24 to 33 s each on 16 vCPUs (AMD EPYC).", "r²SCAN single point, at the higher cutoff and on the finer mesh, in our DFT code, 2 runs (289 atoms): 112 to 118 s each on 16 vCPUs (AMD EPYC).", "relaxations in r²SCAN and then in HSE06, in our DFT code (97 atoms): 100 s on 16 vCPUs (AMD EPYC).", "elastic bands in r²SCAN and then in HSE06, with their ends' relaxations, in our DFT code (97 atoms): 576 s on 16 vCPUs (AMD EPYC).", "HSE06 single point, in our DFT code (97 atoms): 80 s on 16 vCPUs (AMD EPYC).", "r²SCAN single points that test a closed shell against spin-polarised states, in our DFT code, 3 runs (97 to 289 atoms): 81 to 496 s each on 16 vCPUs (AMD EPYC)."]}